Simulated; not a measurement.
{"formula": "Y2MgCu9", "space_group": "R-3m", "property": "optical response and colour of a metal", "method": {"name": "r²SCAN", "program": "dft", "known_error": "In our tests on 21 metals, its reflectance near 633 nm missed the measured one by 4 percentage points in the median, but by 19 to 28 in copper, TiN and AuAl₂, and in an earlier test by 38 in VN."}, "notes": ["The spectrum is that of independent particles, without local fields or spin–orbit coupling. The free electrons' damping isn't calculated, but taken as 0.1 eV. The transitions between bands are smeared by 0.1 eV, and their lifetimes, which would smooth peaks and dips, are left out.", "A reflectance is a flat surface's at normal incidence, and the colour is that of its mirror reflection in daylight. They and ε are means over polarisations. The film is free-standing and has that mean ε, and the sunlight is AM1.5G. The sphere is far smaller than the wavelength, and a value for a range is a mean over photon energy.", "r²SCAN puts the filled d bands of Cu too high, so any transitions from them begin too low, in a true metal by some tenths of an eV.", "The lowest plasmon is taken as the first energy at which ε₁ rises through zero with an ε₂ under 2, or under 5 if that zero is sharp. The strongest peak of energy loss can lie far higher. Over 8 eV ε₁ often grazes zero, so the plasmon can be many eV wide, and another zero could have counted. Its energy hasn't been tested against measurement."], "structure": {"cell": {"a": 5.039, "c": 24.665}, "sites": [["Y", "6c", 0, 0, 0.1366], ["Mg", "3a", 0, 0, 0], ["Cu", "3b", 0, 0, 0.5], ["Cu", "6c", 0, 0, 0.3328], ["Cu", "18h", 0.1662, 0.8338, 0.2526]], "relaxed_in": "r²SCAN", "starting_structure": "a calculated one from the Alexandria database"}, "values": {"unscreened_plasma_energy_of_free_electrons_eV": 3.95, "least_unscreened_plasma_energy_over_polarisations_eV": 3.79, "polarisation_of_plasmon_and_onset": "along c", "lowest_plasmon_eV": 10.59, "interband_onset_eV": null, "reflectance_percent": {"450 nm": 55, "550 nm": 62, "633 nm": 66, "650 nm": 66}, "permittivity_at_633_nm": {"ε1": -10, "ε2": 16}, "interband_ε2": {"0.5 eV": 118, "0.75 eV": 92, "1 eV": 49, "1.25 eV": 32, "1.5 eV": 22, "2 eV": 15, "3 eV": 9.6, "5 eV": 6.1}, "plasmonic_quality_−ε1/ε2_at_633_nm": 0.67, "colour_CIELAB": {"L*": 83, "a*": 2, "b*": 6, "C*": 7}, "sunlight_absorbed_by_an_opaque_piece_percent": 31, "daylight_through_a_10_nm_film_percent": 31, "width_of_hyperbolic_range_eV": 0.0, "absorption_of_a_small_sphere_in_water_um2_per_um3": {"400 to 700 nm": 21, "700 to 1350 nm": 3.8}, "mean_interband_ε2_from_800_to_2500_nm": 58}, "ground_state": {"method": "r²SCAN", "program": "dft", "energy_above_hull_meV_per_atom": 92, "magnetic_order": "none"}, "notes_on_the_results": {"notes": ["The free electrons' plasma energy is 3.95 eV (3.8 across c and 4.3 along c). The plasmon is given for light polarised along c, where the crystal conducts best. With the transitions between bands, the lowest plasmon lies at 10.59 eV, where that polarisation's ε₁ rises through zero and ε₂, with the free electrons' part, is 1.4.", "For light polarised along c, the ε₂ of the transitions between bands is already over 1 at 0.3 eV, the lowest energy that is looked at, so no onset is given. A clear window, in which it stays under 1 just above the plasmon, is looked for only where the plasmon lies under 5 eV.", "The absorption of a small sphere of it in water has no strong, clear peak between 0.5 and 5 eV, but rises to 86 μm² per μm³ by 5 eV. The sphere's plasmon needs ε₁ near −3.5 and a small ε₂."]}, "run_times": {"this_property": ["r²SCAN single point with independent-particle optics (12 atoms, 392 k-points, 169 bands, k·p interpolation between the k-points): 4.7 min on 4 vCPUs (Intel Xeon)."]}}